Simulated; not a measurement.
{"formula": "Mg2CdSe3", "space_group": "Cc", "property": "point defect", "of": {"defect": "Mg on Cd's site"}, "method": {"name": "DD-RSH-CAM supercell at one k-point, with the atoms held where r²SCAN+rVV10 left them after a search in PBEsol, and corrected for its size", "program": "VASP 6.6.1, with our DFT code for the band gap and the permittivities, and pydefect 0.10.1 for the correction"}, "notes": ["Charges from +2 to −2 were calculated, in a supercell of 48 atoms whose images lie 11.2 Å apart. There, at one mean-value k-point, away from Γ, VASP relaxed 14 defect structures with PBEsol, and then, with r²SCAN+rVV10, the best at each charge that the defect held. A relaxation stops, often at its first step in the second functional, once it is predicted to gain under 4 meV more in the first or 8 meV in the second, and that gain is counted. One that runs out of steps may have up to 50 meV left. The size correction (after Kumagai and Oba) uses a static permittivity of 7.5.", "An electron that might trap itself beside it wasn't sought. This Mg has no valence electron left to give once the defect's charge is 0, so at +2 the further holes are on the host's atoms. Only the nearest neighbours are listed, so longer bonds may be left out.", "The remaining notes are on the crystal's structure and ground state.", "The gap in r²SCAN+rVV10 is typically 20 to 30% too narrow, by our tests."], "caution": "Some of these results are doubtful; see the notes after them.", "structure": {"cell": {"a": 7.327, "b": 12.691, "c": 7.33, "beta": 109.48}, "sites": [["Mg", "4a", 0, 0.0828, 0], ["Mg", "4a", 0.0017, 0.2488, 0.5], ["Cd", "4a", 0.0019, 0.415, 0.001], ["Se", "4a", 0.3707, 0.0874, 0.1184], ["Se", "4a", 0.373, 0.2552, 0.6287], ["Se", "4a", 0.385, 0.4168, 0.129]], "relaxed_in": "r²SCAN+rVV10", "starting_structure": "a calculated one from the Alexandria database"}, "values": {"host_band_gap_eV": 3.67, "stable_charges": [2, 0], "further_charges_may_be_stable": true, "transition_levels": [{"charges": "+2/0", "above_valence_band_eV": 0.21, "below_conduction_band_eV": 3.46}]}, "ground_state": {"method": "r²SCAN+rVV10", "program": "our DFT code", "energy_above_hull_meV_per_atom": 17, "magnetic_order": "none"}, "notes_on_the_results": {"notes": ["VASP then ran DD-RSH-CAM on two of the defect's structures and on the perfect cell, with the atoms held. Those are the states that were stable in r²SCAN or might become so, and the hybrid hasn't tested any other charge. The valence-band top is the perfect cell's highest level, moved by r²SCAN's step from its k-point to the true top, and the gap of 3.7 eV is DD-RSH-CAM's by our DFT code. DD-RSH-CAM's share of exact exchange falls from 100% at short range to 21% at long range, which is the inverse of the crystal's electronic permittivity, and is half way between at 0.4 Å.", "As the Fermi level rises through the gap, the defect's charge goes from +2 to 0. (+2/0) lies 0.21 eV above the valence-band top and 3.46 eV below the conduction-band bottom. It takes more than one electron at once, and there the charge +1 lies at most 0.21 eV higher (which is what a free hole adds to the charge of 0), so the size of any negative U isn't known. No negative state was found to be stable in the gap.", "Counting from the valence-band top, the study from r²SCAN+rVV10's energies, in HSE06's gap of 2.9 eV, has no level in the gap.", "At a charge of 0, it has 4 Se at 2.59 Å, where Cd had 4 Se at 2.65 Å. At a charge of +2, it has 4 Se at 2.47 to 2.63 Å, where Cd had 4 Se at 2.65 Å, and lies 0.5 Å off the site, and 2 Se atoms have moved 0.9 to 1.0 Å off their sites, and two Se have formed a bond of 2.44 Å.", "That near the valence-band top, and at so high a charge, (+2/0) may not lie in the gap at all, given the error of the correction for the cell's size."], "on_the_method": {"known_error": "This sort of defect wasn't checked systematically, but donors' levels deeper than 0.1 eV were 0.4 eV from measured ones on average, and anion vacancies' 0.2 eV."}}, "run_times": {"this_property": ["Our DFT code, r²SCAN DFPT permittivity and Born charges with their ground state (12 atoms, 60 k-points, further k-points of its own for the field's response): 6.3 min on 4 vCPUs (Intel Xeon Platinum 8259CL).", "Our DFT code, RPA@r²SCAN dielectric matrix at one q-point with its ground state (12 atoms, 3 k-points, 1,340 empty bands, 150 eV screening cutoff): 58 s on 16 vCPUs (AMD EPYC).", "Our DFT code, DD-RSH-CAM single point (12 atoms, 36 k-points): 2.0 min on 16 vCPUs (AMD EPYC).", "Our DFT code, DD-RSH-CAM's screened stand-in single point with band energies (12 atoms, 36 k-points, bands at 1 k-point): 3.0 min on 16 vCPUs (AMD EPYC).", "Our DFT code, r²SCAN single point, 2 runs (12 atoms): 19 s (36 k-points) and 56 s (5×5×5 k-mesh) on 4 vCPUs (Intel Xeon).", "Our DFT code, r²SCAN single point with band energies, 2 runs (12 atoms, 36 k-points): 28 s (bands at 13 k-points) and 73 s (bands at 78 k-points) on 4 vCPUs (Intel Xeon).", "Our DFT code, HSE06 single point with band energies (12 atoms, 36 k-points, bands at 1 k-point): 2.1 min on 16 vCPUs (AMD EPYC).", "Our DFT code, r²SCAN single point with band energies (12 atoms, 4×4×4 k-mesh, bands at 4 k-points): 20 s on 4 vCPUs (AMD EPYC).", "Our DFT code, r²SCAN DFPT Γ-point phonons, permittivity and Born charges with their ground state (12 atoms, 60 k-points, further k-points of its own for the field's response): 1.8 min on 16 vCPUs (AMD EPYC).", "pydefect, finite-size charge corrections, 15 runs: 2 to 4 s each on 4 vCPUs (AMD EPYC), summing to 34 s.", "Its runs, timed or not, include those on the perfect crystal, and the semilocal search for the defect's structures."]}}